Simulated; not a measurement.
{"formula": "Ba3Hf2VO9", "space_group": "C2/m", "property": "phonon spectrum", "method": {"name": "harmonic phonons by finite displacements in r²SCAN+U", "program": "The DFT code for the forces and phonopy 4.13 for the interpolation, with our own scripts for the force constants and sums", "known_error": "In our tests of r²SCAN on magnetic insulators, mostly with a U, the highest optical frequency at Γ, without any longitudinal shift, was typically 1% from the measured one and at worst 35% (17 crystals), and the entropy, which lacks the spins' part, up to 22% too low (4)."}, "notes": ["The force constants are from frozen waves at 8 distinct wavevectors, on a superlattice that is at least 11 Å across.", "Its magnetic state has less symmetry than its space group, as has any distortion that comes with it, which can split modes, and where it makes two kinds of one named point, the softer is listed.", "The LO–TO splitting is from Born charges and ε∞ found by perturbation theory with PBEsol+U, on the crystal as relaxed in PBEsol+U, with a U of 2.4 eV on V, so the longitudinal modes and the highest frequency are less sure than the rest.", "The optical frequencies at Γ are without the shift of the longitudinal modes.", "The sums over the modes are given whether or not the crystal survives to each temperature, and leave out anharmonicity, thermal expansion and the spins' part.", "An instability between the calculated wavevectors could be missed, as could a weak one to a uniform strain.", "The Debye temperature is that of a Debye spectrum with the same mean frequency, and can lie far from the usual one, which rests on the sound waves.", "The dispersion's lines are in the reciprocal axes of the conventional cell, and run from Γ up to the wave that doubles the primitive cell. A point with * is interpolated, which is least sure for the lowest branches, and can make a real mode imaginary. At ζ = 0 the longitudinal modes have their shift for that direction. The moments make some equivalent directions unlike. Each line is only one of those, and its indices don't say which.", "Wavevectors q are in the reciprocal axes of the conventional cell.", "The values leave out spin–orbit coupling.", "The remaining notes are on the crystal's structure and ground state.", "r²SCAN+U can choose the wrong magnetic order, or give one to a crystal that really has none.", "A U can give moments to a compound with one d electron that really has none, as it does the metal SrVO₃, and VO₂, whose ions really pair.", "With a U, an order of the d orbitals can distort a crystal far more than it really does."], "caution": "Some of these results are doubtful; see the notes after them.", "values": {"has_imaginary_modes": false, "highest_frequency_cm-1": 805, "optical_frequencies_at_gamma_cm-1": [94, 104, 105, 105, 108, 110, 129, 133, 136, 152, 166, 167, 167, 170, 171, 180, 201, 205, 213, 221, 234, 254, 262, 263, 294, 318, 330, 372, 373, 379, 384, 413, 436, 464, 484, 496, 499, 500, 551, 574, 747, 797], "highest_longitudinal_frequency_at_gamma_cm-1": 799, "frequencies_at_zone_boundary_cm-1": {"q = (0, 0, 1/2)": [67, 67, 74, 78, 101, 112, 117, 120, 120, 127, 127, 136, 136, 145, 146, 159, 160, 166, 209, 217, 219, 235, 241, 252, 274, 303, 305, 306, 306, 323, 352, 390, 396, 397, 419, 457, 464, 492, 497, 503, 551, 569, 699, 716, 805], "q = (1/2, 1/2, 0)": [80, 84, 85, 95, 96, 99, 100, 101, 106, 126, 134, 153, 159, 167, 171, 185, 202, 218, 219, 225, 227, 236, 251, 260, 298, 310, 314, 315, 320, 334, 341, 375, 394, 424, 434, 436, 470, 470, 484, 509, 514, 570, 714, 732, 778], "q = (1, 0, 0)": [82, 86, 88, 94, 95, 96, 99, 100, 104, 111, 138, 157, 161, 165, 178, 180, 211, 216, 224, 233, 234, 245, 253, 301, 303, 306, 307, 322, 333, 334, 347, 357, 372, 423, 426, 439, 483, 486, 488, 493, 526, 559, 720, 752, 765], "q = (1/2, 1/2, 1/2)": [88, 88, 92, 95, 99, 100, 101, 102, 111, 125, 144, 149, 164, 174, 177, 188, 197, 198, 204, 221, 228, 240, 245, 259, 288, 294, 299, 308, 315, 345, 359, 360, 381, 422, 447, 449, 471, 474, 484, 496, 503, 572, 702, 736, 781], "q = (1, 0, 1/2)": [88, 91, 91, 93, 97, 100, 101, 103, 114, 118, 142, 145, 167, 173, 179, 182, 202, 212, 219, 246, 252, 253, 264, 267, 288, 291, 299, 300, 318, 349, 351, 356, 358, 424, 438, 452, 476, 482, 497, 505, 509, 556, 722, 746, 760]}, "dispersion_cm-1": {"(ζ, 0, 0)": {"ζ = 0": [0, 0, 0, 95, 104, 105, 105, 107, 111, 130, 133, 136, 166, 167, 167, 170, 171, 180, 188, 205, 213, 221, 234, 254, 262, 263, 285, 316, 318, 372, 373, 376, 379, 413, 433, 436, 464, 494, 496, 500, 551, 553, 679, 747, 797], "ζ = 1/2*": [56, 59, 91, 97, 98, 100, 102, 105, 110, 132, 136, 145, 162, 163, 165, 188, 190, 199, 209, 216, 226, 226, 242, 266, 283, 284, 293, 316, 318, 360, 366, 374, 376, 419, 430, 439, 465, 480, 497, 501, 535, 560, 702, 747, 784], "ζ = 1": [82, 86, 88, 94, 95, 96, 99, 100, 104, 111, 138, 157, 161, 165, 178, 180, 211, 216, 224, 233, 234, 245, 253, 301, 303, 306, 307, 322, 333, 334, 347, 357, 372, 423, 426, 439, 483, 486, 488, 493, 526, 559, 720, 752, 765]}, "(0, ζ, 0)": {"ζ = 0": [0, 0, 0, 94, 104, 105, 105, 108, 110, 129, 135, 137, 152, 167, 167, 169, 171, 177, 180, 201, 213, 221, 234, 254, 261, 263, 293, 295, 330, 371, 372, 379, 384, 413, 436, 436, 464, 484, 499, 500, 545, 574, 646, 747, 797], "ζ = 1/2*": [71, 75, 88, 96, 98, 100, 101, 103, 115, 117, 133, 143, 167, 168, 180, 182, 199, 214, 221, 224, 237, 243, 261, 275, 290, 295, 297, 316, 317, 330, 361, 364, 390, 428, 438, 443, 468, 479, 480, 505, 509, 571, 694, 744, 782], "ζ = 1": [82, 86, 88, 94, 95, 96, 99, 100, 104, 111, 138, 157, 161, 165, 178, 180, 211, 216, 224, 233, 234, 245, 253, 301, 303, 306, 307, 322, 333, 334, 347, 357, 372, 423, 426, 439, 483, 486, 488, 493, 526, 559, 720, 752, 765]}, "(0, 0, ζ)": {"ζ = 0": [0, 0, 0, 96, 104, 105, 105, 107, 110, 129, 133, 136, 166, 167, 167, 169, 170, 173, 180, 205, 213, 221, 234, 254, 262, 263, 277, 318, 325, 372, 373, 379, 384, 409, 413, 446, 464, 491, 496, 500, 551, 570, 659, 747, 799], "ζ = 1/4*": [41, 42, 71, 91, 93, 97, 114, 116, 117, 131, 135, 136, 144, 147, 151, 168, 169, 186, 196, 204, 217, 224, 242, 257, 268, 270, 283, 319, 322, 348, 361, 389, 391, 401, 416, 452, 464, 493, 494, 502, 551, 570, 674, 736, 802], "ζ = 1/2": [67, 67, 74, 78, 101, 112, 117, 120, 120, 127, 127, 136, 136, 145, 146, 159, 160, 166, 209, 217, 219, 235, 241, 252, 274, 303, 305, 306, 306, 323, 352, 390, 396, 397, 419, 457, 464, 492, 497, 503, 551, 569, 699, 716, 805]}}, "density_of_states": {"bin_width_cm-1": 50, "percent_of_modes": [0, 11, 15, 12, 11, 9, 9, 6, 6, 8, 3, 2, 0, 1, 4, 2, 0]}, "mean_frequency_cm-1": 294, "mean_frequency_by_element_cm-1": {"Ba": 111, "Hf": 165, "V": 295, "O": 384}, "debye_temperature_of_the_mean_frequency_K": 565, "widest_gap_cm-1": 66, "branch_groups": [{"branches": 42, "range_cm-1": [0, 578], "kinetic_energy_percent": {"O": 57, "Ba": 21, "Hf": 14}}, {"branches": 3, "range_cm-1": [644, 805], "kinetic_energy_percent": {"O": 97}}], "zero_point_energy_meV_per_atom": 54.8, "vibrational_free_energy_meV_per_atom": {"50 K": 55, "100 K": 52, "200 K": 41, "298 K": 20, "600 K": -81, "1000 K": -271}, "vibrational_entropy_J_per_K_mol_atoms": {"50 K": 1.7, "100 K": 6.5, "200 K": 16.1, "298 K": 23.7, "600 K": 39.3, "1000 K": 51.6}, "isochoric_heat_capacity_J_per_K_mol_atoms": {"50 K": 4.1, "100 K": 10.1, "200 K": 17.3, "298 K": 20.6, "600 K": 23.6, "1000 K": 24.4}, "isochoric_specific_heat_at_298_K_J_per_g_K": 0.32, "mean_on_site_force_constant_N_per_m": {"Ba": 115, "Hf": 358, "V": 303, "O": 166}, "rms_displacement_along_one_axis_at_298_K_Å": {"Ba": 0.074, "Hf": 0.053, "V": 0.059, "O": 0.081}, "rms_displacement_along_one_axis_at_0_K_Å": {"Ba": 0.035, "Hf": 0.026, "V": 0.037, "O": 0.058}, "rms_displacement_by_axis_at_298_K_Å": {"Ba": {"a": 0.074, "b": 0.074, "c": 0.075}, "Hf": {"a": 0.054, "b": 0.052, "c": 0.053}, "V": {"a": 0.058, "b": 0.06, "c": 0.06}, "O": {"a": 0.081, "b": 0.081, "c": 0.081}}}, "structure": {"cell": {"a": 9.992, "b": 5.828, "c": 7.106, "beta": 90.89}, "sites": [["Ba", "2a", 0, 0, 0], ["Ba", "4i", 0.3341, 0, 0.3368], ["Hf", "4i", 0.334, 0, 0.8273], ["V", "2c", 0, 0, 0.5], ["O", "2b", 0, 0.5, 0], ["O", "4e", 0.25, 0.25, 0], ["O", "4i", 0.1534, 0, 0.6578], ["O", "8j", 0.0846, 0.2452, 0.3398]], "relaxed_in": "r²SCAN+U (U = 1 eV on V)", "starting_structure": "a calculated one from the Alexandria database"}, "ground_state": {"method": "r²SCAN+U", "program": "dft", "energy_above_hull_meV_per_atom": 33, "magnetic_order": "antiferromagnetic"}, "notes_on_the_results": {"notes": ["The zone's boundary is listed only where a wave doubles the cell. The softest mode there has 56% of its kinetic energy on Ba and 38% on Hf, and moves the atoms mostly along b. Ba moves furthest.", "The forces are those of its calculated antiferromagnetic order at 0 K.", "Its d or f orbitals are ordered, and how its modes split depends on which of their states the search found.", "The remaining notes are on the crystal's structure and ground state.", "The crystal's relaxation began in space group P-3m1 with 15 atoms in the primitive cell, and didn't keep that symmetry.", "The lowest calculated mixture of competing phases rests on the fitted energy of V, with which that metal's compounds are usually off by 0.1 eV for each of its atoms, and seldom by over 0.3. Alloys and other metal-rich compounds of V are left out in r²SCAN+U, and one of them might lower the mixture."]}, "run_times": {"this_property": ["r²SCAN+U single point, 232 runs (spin-polarised): from 53 s (30 atoms, 72 k-points) to 3.5 min (60 atoms, 36 k-points) on 16 vCPUs (AMD EPYC), summing to 8.8 h.", "PBEsol+U single point, 2 runs (30 atoms, 24 k-points, spin-polarised): 11 to 16 s each on 16 vCPUs (AMD EPYC).", "PBEsol+U search for the lowest filling of the orbitals (30 atoms, 8 k-points, spin-polarised, light settings): 1.9 min on 4 vCPUs (AMD EPYC).", "PBEsol+U relaxation, 2 runs (30 atoms, spin-polarised): 40 s (24 k-points, 8 steps) and 51 s (96 k-points, 2 steps) on 16 vCPUs (AMD EPYC).", "PBEsol+U single point with band energies, 3 runs (30 atoms, 96 k-points, spin-polarised): from 52 s (bands at 45 k-points) to 79 s (bands at 107 k-points) on 16 vCPUs (AMD EPYC), summing to 3.2 min.", "PBEsol+U DFPT permittivity and Born charges with their ground state (30 atoms, 60 k-points, further k-points of its own for the field's response, spin-polarised): 6.3 min on 16 vCPUs (AMD EPYC).", "phonopy, phonon spectrum and thermal properties from given force constants (15 atoms): 21 s on 4 vCPUs (Intel Xeon).", "phonopy, phonon density of states from given force constants (15 atoms): 8 s on 4 vCPUs (Intel Xeon).", "phonopy, phonon dispersion from given force constants (15 atoms): 1 s on 4 vCPUs (Intel Xeon).", "Together these used 144 vCPU-hours."]}}